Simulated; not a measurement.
{"formula": "CeThN2Te", "space_group": "I4mm", "property": "band gap", "method": {"name": "HSE06, without phonons or spin–orbit coupling, but for the values that name the coupling", "program": "dft", "known_error": "In our three tests on gaps that end in an empty f level, HSE06 without spin–orbit coupling lay 0 to 1.1 eV above the measured optical gap."}, "notes": ["The change that spin–orbit coupling makes to the gap is from HSE06 made self-consistent with it.", "Coordinates of k are in the reciprocal axes of the conventional cell."], "values": {"band_gap_eV": 1.59, "gap_type": "indirect", "valence_top_at": "Γ", "conduction_bottom_at": "zone-boundary point k = (0, 0, 1)", "least_direct_gap_eV": 1.67, "least_direct_gap_at": "Γ", "band_gap_with_spin_orbit_eV": 1.26, "least_direct_gap_with_spin_orbit_eV": 1.3}, "structure": {"cell": {"a": 4.054, "c": 12.987}, "sites": [["Ce", "2a", 0, 0, 0], ["Th", "2a", 0, 0, 0.3276], ["N", "4b", 0, 0.5, 0.4174], ["Te", "2a", 0, 0, 0.6645]], "relaxed_in": "r²SCAN", "starting_structure": "a calculated one from the Alexandria database"}, "ground_state": {"method": "r²SCAN", "program": "dft", "energy_above_hull_meV_per_atom": 5, "band_gap_eV": 0.89, "band_gap_with_spin_orbit_eV": 0.56, "magnetic_order": "none"}, "run_times": {"this_property": ["HSE06 single point with band energies, 2 runs (5 atoms): 17 s (32 k-points, bands at 1 k-point) and 84 s (147 k-points, bands at 8 k-points) on 16 vCPUs (AMD EPYC).", "HSE06+SOC single point with band energies (5 atoms, 32 k-points, bands at 1 k-point): 59 s on 16 vCPUs (AMD EPYC).", "Together these used 43 vCPU-minutes."]}}